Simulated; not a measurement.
{"material": "amorphous Zn₇₉Si₂₁ oxide", "nominal_atomic_percent": {"O": 54.75, "Si": 9.5, "Zn": 35.75}, "how_its_cells_were_made": "The learned potential PET-MAD-S 1.6 cooled 6 melts of about 100 atoms (starting temperature 3500 to 4100 K) at 77 to 90 K/ps, with its pressure corrected to DFT's, to 45% of their starting temperature, and then to 300 K in a few ps. VASP, in r²SCAN+rVV10 without spin, then relaxed each glass's atoms and volume at 0 K. Springs kept the hot anions from pairing. So fast a quench leaves more disorder than a real glass has, and the composition may really crystallise or unmix.", "cell": "Number 5 of 6. One cell's values scatter about the glass's.", "atoms_in_the_cell": {"O": 53, "Si": 9, "Zn": 35}, "structure": {"method": "A learned potential's quench, last relaxed in r²SCAN+rVV10 by our DFT code.", "cubic_cell_side_angstrom": 10.653, "positions_angstrom": {"O": [[9.34, 2.74, 10.63], [4.78, 5.53, 6.14], [9.43, 4.28, 2.99], [4.38, 2.16, 2.66], [6.03, 3.47, 5.15], [8.83, 6.9, 2.2], [10.02, 1.74, 2.94], [0.01, 0.33, 0.71], [8.28, 5.49, 10.28], [1.78, 0.35, 3.27], [6.98, 7.07, 7.67], [4.68, 9.53, 9.88], [3.75, 2.4, 6.18], [7.5, 2.68, 2.46], [6.97, 8.7, 0.83], [0.19, 8.52, 2.95], [10.38, 6.09, 4.96], [0.81, 6.09, 2.11], [5.94, 0.96, 7.6], [5.77, 8.28, 4.29], [3.28, 0.25, 7.99], [2.05, 9.03, 9.31], [3.4, 4.28, 8.82], [8.55, 1.58, 7.47], [1.18, 4.24, 7.22], [7.45, 10.54, 5.81], [10.09, 7.09, 8.05], [5.29, 10.39, 2.12], [7.79, 9.81, 8.38], [6.32, 3.77, 8.07], [2.31, 6.48, 7.9], [5.86, 3.84, 0.33], [8.62, 8.26, 5.58], [3.34, 5.14, 1.25], [8.71, 2.69, 4.97], [4.95, 5.18, 3.44], [4.18, 8.46, 7.62], [1.39, 8.79, 6.14], [10.07, 10.41, 5.12], [0.49, 1.85, 9.23], [10.48, 7.81, 0.35], [1.12, 1.42, 6.23], [6.72, 1.21, 10.59], [1.95, 3.68, 3.98], [7.14, 5.78, 4.94], [0.96, 5.08, 9.71], [8.92, 4.34, 7.54], [5.42, 6.81, 10.46], [3.8, 8.28, 2.47], [3.21, 7.33, 4.61], [1.2, 2.73, 1.03], [3.85, 10.02, 4.81], [8.34, 9.9, 3.36]], "Si": [[8.61, 9.76, 4.93], [8.86, 2.79, 3.34], [10.39, 7.33, 1.92], [4.17, 8.55, 4.09], [7.42, 0.39, 7.36], [0.08, 1.89, 0.18], [3.53, 9.49, 8.73], [1.98, 4.99, 8.44], [5.7, 5.04, 4.86]], "Zn": [[7.82, 3.73, 0.73], [8.67, 5.89, 3.84], [6.14, 2.46, 9.41], [7.54, 3.28, 6.44], [5.53, 7.64, 8.77], [3.61, 0.29, 2.78], [7.45, 5.32, 8.48], [10.34, 10.46, 2.76], [4.74, 3.91, 1.93], [1.54, 4.64, 0.87], [1.72, 1.24, 8.02], [1.94, 3.14, 5.8], [0.72, 9.45, 10.59], [3.36, 6.32, 2.79], [4.58, 3.84, 7.24], [6.73, 9.23, 2.72], [1.34, 2.2, 2.92], [0.35, 7.92, 4.84], [0.55, 4.89, 3.67], [6.81, 10.07, 10.14], [4.45, 2.58, 4.44], [1.11, 8.04, 7.84], [9.9, 1.53, 5.9], [4.89, 8.56, 0.91], [6.16, 1.42, 1.78], [7.44, 6.9, 0.59], [4.45, 0.5, 6.43], [3.45, 6.98, 6.45], [1.64, 10.43, 5.17], [10.23, 5.47, 6.76], [4.51, 5.14, 10.27], [9.53, 2.92, 8.66], [8.61, 8.21, 7.64], [6.74, 7.5, 5.76], [10.03, 6.23, 9.82]]}}, "density": {"method": "The volume that VASP's r²SCAN+rVV10 gave after the learned potential's quench.", "known_error": "It was 4% from the measured density (root mean square) in 45 oxide glasses and dense films.", "g_per_cm3": 4.65}, "thermal_conductivity": {"method": "Calculated by the harmonic theory of Allen and Feldman, in r²SCAN+rVV10 without spin, by our plane-wave PAW DFT code. That relaxed the cell's atoms again at its volume, to 0.003 eV/Å, and found its force constants by perturbation theory, at 500 eV and Γ. They were interpolated to 4×4×4 wavevectors, with the long-ranged forces of the Born charges. A mode's diffusivity sums its couplings to the others by the heat flux, and we gave that sum's delta function a Gaussian's standard deviation of 1.1 meV, which is four spacings of the lower half of the modes. The modes have Bose–Einstein statistics, and the structure is frozen at every temperature. Anharmonicity, the long free paths of sound waves, any electrons' heat and a film's interfaces are left out.", "known_error": "It usually reads low, and it failed its check on films. For about 55 bulk oxide glasses at room temperature, it gave a median 0.8 of the measured value, and 0.65 to 1.1 for eight in ten. About a quarter of those were measured as diffusivities, which we multiplied by our own heat capacities. For 19 oxide and nitride films the median was 0.8 too, but that range was 0.5 to 1.6, and it predicted the changes between one laboratory's films no better than assuming none. In–Zn and In–Ga–Zn oxides read 0.45 to 0.75, and no oxide of Hf or Zr could be checked. Other temperatures are nearly unchecked, and the cold values can be much lower still, as Si₃N₄'s was at 100 K.", "cautions": ["Some of these results are doubtful; see the notes after them."], "at_300_k_w_per_m_k": 0.651, "along_x_y_and_z_at_300_k_w_per_m_k": [0.636, 0.637, 0.682], "by_temperature_w_per_m_k": {"100 K": 0.409, "150 K": 0.511, "200 K": 0.575, "250 K": 0.62, "300 K": 0.651, "400 K": 0.692, "500 K": 0.715, "600 K": 0.73}, "notes_on_the_results": {"cautions": ["In this cell, some interpolated modes away from Γ are imaginary, and are left out."]}}, "dielectric_response": {"method": "Perturbation theory in r²SCAN+rVV10 by our DFT code, on a shifted 2×2×2 mesh, with the ions' part from the harmonic modes at Γ. One soft mode can dominate that part in a cell.", "known_error": "These weren't themselves checked against measurements. In 356 oxide cells both constants were a median 2% above those of a method in VASP, whose static constant erred by about 25% against measured oxides. That one was 1.6 to 1.8 times too high for five of nine films with much La or Zr, and only 0.4 to 0.6 of the four highest measured constants, those of Nb₂O₅, SrTa₂O₆, LaLuO₃ and a bismuth borate.", "electronic_dielectric_constant": 3.43, "static_dielectric_constant": 11.6, "mean_born_charges_e": {"O": -1.89, "Si": 3.13, "Zn": 2.06}}, "run_times": ["r²SCAN+rVV10 relaxation, perturbation theory with a field and Allen–Feldman sums in our DFT code (97 atoms): 498 s on 16 vCPUs (AMD EPYC)."]}